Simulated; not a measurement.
{"formula": "YbCu4Ga8", "space_group": "I4/mmm", "property": "electric field gradients and quadrupole couplings", "method": {"name": "r²SCAN", "program": "dft", "known_error": "In our tests on 74 crystals, 83 quadrupole couplings of various elements lay typically 10% from the measured ones, and within 25% four times in five, though small ones can be far off."}, "notes": ["The gradients are for atoms at rest. Vzz is the tensor's principal value of largest size. A coupling is the size of eQVzz/h, for the isotope's tabulated quadrupole moment Q (Stone, IAEA, INDC(NDS)-0833, 2021). A site's number counts its element's sites in the structure's order.", "Spin–orbit coupling is left out, which can move the gradients at and beside Yb. In our tests it moved some heavy elements' by next to nothing, and Bi's in Bi₂Se₃ by over half.", "The remaining notes are on the crystal's structure and ground state.", "r²SCAN binds trivalent Yb too weakly, by about 0.6 eV for each Yb atom beyond its usual error, and divalent YbCl₂ by 0.4, in our tests against measurement. It also puts Yb's filled 4f levels too high, which narrows the gap of a compound of divalent Yb or closes it."], "caution": "Some of these results are doubtful; see the notes after them.", "values": {"sites": {"Yb": {"Vzz_1e21_V_per_m2": null}, "Cu": {"Vzz_1e21_V_per_m2": -1.89, "asymmetry": 0.36, "Vzz_axis": "at 83° to its shortest bond (to Ga)", "isotope": "63Cu", "quadrupole_coupling_size_MHz": 10.1, "highest_NQR_line_MHz": 5.15}, "Ga1": {"Vzz_1e21_V_per_m2": 5.06, "asymmetry": 0.15, "isotope": "69Ga", "quadrupole_coupling_size_MHz": 20.9, "highest_NQR_line_MHz": 10.5}, "Ga2": {"Vzz_1e21_V_per_m2": 5.09, "asymmetry": 0.04, "isotope": "69Ga", "quadrupole_coupling_size_MHz": 21.1, "highest_NQR_line_MHz": 10.5}}}, "structure": {"cell": {"a": 8.727, "c": 5.172}, "sites": [["Yb", "2a", 0, 0, 0], ["Cu", "8f", 0.25, 0.25, 0.25], ["Ga", "8i", 0.3454, 0, 0], ["Ga", "8j", 0.2823, 0.5, 0]], "relaxed_in": "r²SCAN", "starting_structure": "a calculated one from the Materials Project"}, "ground_state": {"method": "r²SCAN", "program": "dft", "energy_above_hull_meV_per_atom": 40, "magnetic_order": "none"}, "notes_on_the_results": {"notes": ["In 10²¹ V/m², Vzz comes out as +3.5 (asymmetry 0.00) at Yb. That isn't given as a value, since the f shell may be partly filled, and this calculation can't be relied on for which of its orbitals are filled.", "By Löwdin's projections, Cu's d orbitals hold 9.70 electrons, and dxy + dx²−y² − (dxz + dyz)/2 − dz² is −0.04, with z along the axis of Vzz. These counts move charge from anions to cations, so they compare only between sites with like neighbours, and to about 0.03 electron. A positive imbalance makes Vzz more positive, but uneven p orbitals, which aren't counted, often outweigh it.", "At Ga1 and Ga2, a coarser mesh of k-points may change the gradient by up to a quarter, or by 0.04 × 10²¹ V/m² where it is small.", "The remaining notes are on the crystal's structure and ground state.", "Learned potentials relaxed some other structures of this formula and put them higher, and DFT didn't calculate them, so one may still be lower.", "Spin–orbit coupling takes the ground state's density of states at the Fermi level from 0.28 to 0.34 per eV per atom."]}, "run_times": {"this_property": ["r²SCAN single point with electric field gradients (13 atoms, 1,215 k-points): 33 s on 16 vCPUs (AMD EPYC).", "r²SCAN single point with electric field gradients (13 atoms, 500 k-points): 44 s on 4 vCPUs (AMD EPYC).", "r²SCAN single point (13 atoms, 500 k-points): 79 s on 4 vCPUs (AMD EPYC).", "Together these used 17 vCPU-minutes."]}}